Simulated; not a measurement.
{"formula": "HgCr2Se4", "space_group": "Fd-3m", "property": "relaxed structure and ground state", "method": {"name": "PBEsol", "program": "dft", "in_general": "The crystal is relaxed with density functional theory in a plane-wave PAW code, using PBEsol, a GGA functional, with spin. DFT starts from a learned potential's guess (PET-MAD or PET-OMat) where that lies near the starting structure, and from the starting structure too where the guess goes far. A few collinear magnetic orders are tried wherever a moment survives, and the relaxation keeps the starting symmetry unless such an order lowers it. All this is at 0 K, for perfectly ordered crystals, without zero-point energy, spin–orbit coupling, a Hubbard U or long-range dispersion forces.", "caveats": ["The ground state's runs didn't search the filling of the open d or f shell, so a state of lower energy, perhaps with a gap, may have been missed."]}, "values": {"volume_Å3_per_atom": 21.84, "density_g_per_cm3": 6.74, "formation_energy_eV_per_atom": -0.411, "band_gap_eV": 0.0, "magnetic_order": "ferromagnetic", "net_spin_moment_μB_per_formula_unit": 5.99, "largest_atomic_spin_moment_μB": 2.78}, "structure": {"origin_choice": 2, "cell": {"a": 10.694}, "sites": [["Hg", "8a", 0.125, 0.125, 0.125], ["Cr", "16d", 0.5, 0.5, 0.5], ["Se", "32e", 0.2662, 0.2662, 0.2662]], "relaxed_in": "PBEsol", "starting_structure": "a calculated one from the Materials Project", "before_relaxation": {"space_group": "Fd-3m", "origin_choice": 2, "cell": {"a": 10.838}, "sites": [["Hg", "8a", 0.125, 0.125, 0.125], ["Cr", "16d", 0.5, 0.5, 0.5], ["Se", "32e", 0.2655, 0.2655, 0.2655]]}}, "notes_on_the_results": {"notes": ["Relaxed HgCr₂Se₄: space group Fd-3m, 14 atoms in the primitive cell, 21.84 Å³ per atom, 6.74 g/cm³", "Neighbours: Hg has 4 Se at 2.61 Å [HgSe₄ tetrahedron]. Cr has 6 Se at 2.51 Å [CrSe₆ octahedron, angles 82 to 98°]. Se has 3 Cr at 2.51 Å and 1 Hg at 2.61 Å. The shortest Cr–Cr distance is 3.78 Å.", "Formation energy: −0.411 eV per atom, from solid Hg (space group R-3m), bcc Cr (space group Im-3m) and trigonal Se (space group P3_121).", "Magnetism: ferromagnetic, with a net moment of 5.99 μB per formula unit (μ₀M = 0.456 T). The moments within atomic spheres, whose radii are about 0.4 of each atom's shortest bond and so grow with it, are Cr 2.78, Se −0.07 μB.", "This is the lowest state found from six collinear starts. On the structure relaxed from parallel spins, rougher runs with fewer k-points give the states these energies in meV per Cr, by the share of Cr–Cr pairs that are opposed: parallel, 0; 1/4 at 3.78 Å and half at 6.55 Å, +13.2; 1/3 at 3.78 Å and 2/3 at 6.55 Å, +15.5; 2/3 at 3.78 Å and 1/3 at 6.55 Å, +51. With each relaxed and with the full k-points, the best other state lies 12.5 meV per Cr higher. The list leaves out further states, from +64 up.", "Band gap (PBEsol): none, as the valence and conduction bands overlap, by at least 0.05 eV. The density of states at the Fermi level, averaged over about 0.1 eV, is 0.05 per eV per atom. Its spin polarisation is 58%, in favour of the majority spin. It only just counts as a half-metal: the majority spin has a gap of 0.38 eV, with the Fermi level 0.10 eV above the gap's lower edge. But the average reaches an edge of that gap, so the polarisation isn't a half-metal's 100% in the other spin, and the crystal may only be near one."]}, "run_times": {"this_calculation": ["PBEsol single point, 7 runs (14 atoms): from 4 s (5×5×5 k-mesh, light settings) to 4.0 min (8×8×8 k-mesh, spin-polarised) on 4 vCPUs, summing to 4.7 min.", "PBEsol single point, 4 runs (28 atoms, spin-polarised): from 11 s (64 k-points, light settings) to 35 s (256 k-points) on 16 vCPUs, summing to 81 s.", "PBEsol relaxation, 2 runs (spin-polarised): 7 s (14 atoms, 5×5×5 k-mesh, 5 steps) and 16 s (28 atoms, 32 k-points, 4 steps) on 16 vCPUs (AMD EPYC).", "PBEsol single point with band energies, 4 runs (14 atoms, 8×8×8 k-mesh, spin-polarised): from 8 s (bands at 9 k-points) to 46 s (bands at 109 k-points) on 16 vCPUs, summing to 76 s.", "PBEsol single point with band energies (14 atoms, 8×8×8 k-mesh, bands at 6 k-points, spin-polarised): 3.2 min on 4 vCPUs (Intel Xeon).", "Together these used 80 vCPU-minutes."]}}